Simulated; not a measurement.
{"formula": "Mg3Pd7P2", "space_group": "Cmmm", "property": "plasma frequency and Fermi velocity", "method": {"name": "r²SCAN", "program": "The DFT code and BoltzTraP2 26.3.1", "known_error": "In our tests on 28 metals, its plasma frequencies missed the measured ones by 13% in the median and were mostly too high, most of all in the magnets Fe and FeSn, at 1.7 and 2.6 times the measured."}, "notes": ["BoltzTraP2 interpolated the bands from 1296 irreducible k-points. The sums over the Fermi surface are at 300 K, without spin–orbit coupling. The plasma frequency is Drude's, unscreened. All electrons are taken to have one mean free path λ, which isn't calculated. Correlations that make electrons heavier are left out."], "structure": {"cell": {"a": 3.965, "b": 25.605, "c": 3.851}, "sites": [["Mg", "2a", 0, 0, 0], ["Mg", "4i", 0, 0.1906, 0], ["Pd", "2c", 0.5, 0, 0.5], ["Pd", "4i", 0, 0.42, 0], ["Pd", "4j", 0, 0.0809, 0.5], ["Pd", "4j", 0, 0.2834, 0.5], ["P", "4j", 0, 0.3704, 0.5]], "relaxed_in": "r²SCAN", "starting_structure": "a calculated one from the Alexandria database"}, "values": {"plasma_frequency_eV": 3.84, "rms_fermi_velocity_1e5_m_per_s": 5.12, "resistivity_times_mean_free_path_1e-16_ohm_m2": 18.9, "lowest_plasma_frequency_eV": 3.63, "highest_plasma_frequency_eV": 4.01, "resistivity_times_mean_free_path_along_best_axis_1e-16_ohm_m2": 17.1, "resistivity_times_mean_free_path_along_worst_axis_1e-16_ohm_m2": 20.4}, "ground_state": {"method": "r²SCAN", "program": "dft", "energy_above_hull_meV_per_atom": 73, "magnetic_order": "none"}, "notes_on_the_results": {"notes": ["The plasma frequency is 4.01 eV along a, 3.88 along b and 3.63 along c, with a root mean square of 3.84. On their own k-mesh, these sums have 0.35 states per eV and atom at the Fermi level.", "The resistivity times λ is 17.1 × 10⁻¹⁶ Ω m² along a, 19.3 along b and 20.4 along c, with a harmonic mean of 18.9."]}, "run_times": {"this_property": ["r²SCAN single point with band energies, 8 runs (12 atoms, 240 k-points): from 6 s (bands at 90 k-points) to 44 s (bands at 320 k-points) on 16 vCPUs, summing to 2.5 min.", "BoltzTraP2, band interpolation and Boltzmann transport, 4 runs (12 atoms, 6 bands): from 8 s (90 irreducible k-points) to 23 s (1,296 irreducible k-points) on 4 vCPUs (AMD EPYC), summing to 52 s.", "Together these used 44 vCPU-minutes."]}}